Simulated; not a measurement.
{"formula": "Ca3AuIn2", "space_group": "P4/mmm", "property": "orbital make-up of the electronic states", "method": {"name": "r²SCAN, with Löwdin's projections of the states", "program": "our DFT code", "known_error": "In our tests on 61 crystals, our DFT code and VASP agreed within 0.05 eV on a centre and 1 point on a share nine times in ten, but another choice of orbitals often changes a share by 10 to 60% of itself, and typically moves a centre by 0.1 eV, or by 0.3 for an early metal's d and 0.7 for a metal's p."}, "notes": ["Our DFT code projects the states on free atoms' orbitals, made orthogonal by Löwdin's method, and our own script averages over energy, so counts and shares are approximate.", "A shell's centre is the mean energy of the middle 80% of its filled states, over all its element's atoms, and its marks are the means around their 10% and 90% points. Its count includes its share of the bonds, so a formally empty shell has one too.", "Energies are from the Fermi level, and states are counted down to −12 eV, or −17 for In 5s and In 5p. A shell may have gaps between its marks, so its centre is a mean and needn't be a level. Weight in a distant band can pull a mark far out, and the centre too.", "Densities of states are of both spins, and are converged to about 5%, except beside narrow peaks and in dips. Those at the Fermi level are averaged over about 0.1 eV, so beside a steep edge they take in its tail.", "The rest of the states lies in shells that aren't named, such as most elements' outer s, or in no orbital, as between the atoms. Most metals' empty p shells aren't projected on, so their neighbours' counts and shares take in part of that weight.", "The empty d shell of Ca is projected on for the shares, and not for the counts.", "The d shell of Ca is wide enough to take in part of the neighbours' states, so its weight at the Fermi level can be too high.", "These states are calculated without spin–orbit coupling, which would split Au 5d and In 5p."], "values": {"filled_shells": {"Au 5d": {"electrons_per_atom": 9.8, "centre_eV": -4.47, "lower_mark_eV": -4.9, "upper_mark_eV": -4.0}, "In 5s": {"electrons_per_atom": 1.6, "centre_eV": -5.28, "lower_mark_eV": -6.8, "upper_mark_eV": -2.3}, "In 5p": {"electrons_per_atom": 2.8, "centre_eV": -1.61, "lower_mark_eV": -4.6, "upper_mark_eV": -0.4}}, "states_at_the_fermi_level_per_eV_per_atom": 0.55, "mean_states_per_eV_per_atom_in_ranges_from_the_fermi_level": {"−1.5 to 0 eV": 0.52, "−0.3 to 0 eV": 0.54, "0 to 0.3 eV": 0.5, "0 to 1.5 eV": 0.45}, "shares_at_the_fermi_level_percent": {"Ca 3d": 41, "In 5p": 35, "In 5s": 3, "Au 5d": 2, "the rest": 20}, "states_at_the_fermi_level_per_eV_per_atom_of_its_element": {"Ca 3d": 0.45, "Au 5d": 0.052, "In 5s": 0.048, "In 5p": 0.58}}, "structure": {"cell": {"a": 3.7, "c": 11.658}, "sites": [["Ca", "1a", 0, 0, 0], ["Ca", "2g", 0, 0, 0.3499], ["Au", "1d", 0.5, 0.5, 0.5], ["In", "2h", 0.5, 0.5, 0.172]], "relaxed_in": "r²SCAN", "starting_structure": "a calculated one from the Alexandria database"}, "ground_state": {"method": "r²SCAN", "program": "our DFT code", "energy_above_hull_meV_per_atom": 27, "magnetic_order": "none"}, "notes_on_the_results": {"notes": ["Within 1.5 eV of the Fermi level the density of states, per eV and atom and averaged over about 0.1 eV, is highest (0.62) at −1.05 eV. Within 1.5 eV of the Fermi level it is lowest (0.42) at +1.25 eV."]}, "run_times": {"this_property": ["Our DFT code, r²SCAN single point with density of states, 2 runs (6 atoms, 300 k-points, 1,944-point k-mesh for the density of states): 33 to 37 s each on 4 vCPUs (AMD EPYC).", "Of these, the runs added for the analysis of the shells (methods run: r²SCAN) used 2.2 vCPU-minutes.", "Of these, the runs added for the analysis of the Fermi level (methods run: r²SCAN) used 2.5 vCPU-minutes.", "A calculation may also rest on runs that weren't added for it."]}}